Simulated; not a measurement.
{"step": "SiICH3* → SiCH3* + I*", "face": "Mo(110)", "about": "Part of a network of reactions for the thermal atomic layer deposition of Mo on itself. The slab was cut from the crystal at rev-vdW-DF2's lattice (a = 3.149 Å), and is 6.7 Å thick, with its lowest 50% of atoms held. In rev-vdW-DF2's tests of this slab with Cl, CO and an adatom, a finer k-mesh than the energies' moved an energy of adsorption by up to 0.03 eV (1.5%), a wider cell (where the site was the same) by 0.02 eV (0.8%), and more held layers by 0.02 eV (0.9%), where the percentages are of those energies' mean size. ", "method": "Plane-wave PAW DFT in our DFT code. rev-vdW-DF2 made the structures and vibrations, from starts that learned potentials proposed, and r²SCAN+rVV10, optB88-vdW and RPBE are single points on those structures. optB88-vdW is close kin to rev-vdW-DF2, so their agreement shows little, and RPBE has no dispersion, so it binds large fragments too weakly. A star marks what is adsorbed. Each fragment is alone in its cell on a clean face, where a film that grows is crowded and rough. Energies are electronic, with no zero-point energy unless they say so. The slab is Mo64, with its lowest 32 atoms held, in a cell of 1.12 nm² by 25 Å, with a dipole correction. Its k-mesh is 2×2 shifted for structures and 3×3 for energies, which are extrapolated from a Gaussian smearing of 0.2 eV. Each energy had a search for lower electronic states. rev-vdW-DF2's also tested for a magnet, and the other methods have spin only where it found one. Wavenumbers are with the slab held still, so by the reduced mass the stretch of a bond to one of its atoms is too low, by up to about half where that atom is much the lighter. Reactants and products are each at their lowest found, and apart, from runs that aren't among those timed here. Atoms count as bonded within 1.22 times the sum of their covalent radii plus 0.1 Å, and hollows of different stacking aren't told apart.", "search": "The learned potential PET-MAD began 18 scans and 40 guesses with the bonds half made, and refined the lowest, which it also tried at 24 other places. Another learned potential climbed from 32 copies of the lowest tops. DFT tried 1 of the lowest paths, and a lower one may exist. Moves between sites and conformers are taken to be faster than the step. One calculator jumped between all these structures, which is the likely cause of any warning on its trajectory's energy.", "known_errors": ["Against 15 barriers of small molecules on Ru, Rh, Ir and NiAl, derived from measurements (three are those of functionals that match molecular beams, one of them RPBE), the mean absolute error was 0.41 eV (46% of the mean size) in rev-vdW-DF2, 0.50 (55%) in r²SCAN+rVV10, 0.35 (39%) in optB88-vdW and 0.16 (18%) in RPBE. On average rev-vdW-DF2 put the 7 from the gas 0.56 eV (77%) too low, the 5 splittings on the surface 0.29 eV (31%) too low and the 3 recombinations 0.28 eV (22%) too high. In rev-vdW-DF2, 29 differences between them of over 0.2 eV (0.87 on average) were 58% off, and 86% had the right sign. So rev-vdW-DF2 missed our pass mark (0.2 eV and 25%, with differences under 50% off and 85% right in sign). RPBE met it. Trends between faces are barely tested. No measured case had a halogen, a precursor or a large ligand, or was on Mo or a silicide.", "A random 162 steps were searched again on PET-MAD alone, about three times as hard and from another seed. In rev-vdW-DF2 its top was over 0.1 eV lower (about 14% of a typical barrier) in 24, and that much higher in 11. Only 10 of the lower ones were converged saddles that lead to the products, and those were at most 0.5 eV lower.", "As a test of the program alone, VASP made r²SCAN+rVV10 single points on the same structures for 1099 steps of smaller fragments without spin. Its barriers differed from our DFT code's by a mean 0.004 eV (0.6% of their mean size), and by at most 0.03."], "outcome": "On the lowest proposed path DFT found no saddle, and its start relaxed straight to the products. The top is no stationary point: DFT relaxed it with its reacting coordinates held where PET-MAD's path was highest, and with springs on any other bond within the adsorbate that was about to part. Its distances from the slab were held too, as a first relaxation slid away from that point or was otherwise unsound.", "rates": {"about": "By transition-state theory, at kT/h over the highest in free energy of the top and the two sides, with no tunnelling, diffusion or count of equivalent paths. Where two fragments meet, a constant is per site, and is to be multiplied by both coverages. The adsorbate's atoms vibrate harmonically on a rigid slab, with imaginary modes and those under 50 cm⁻¹ raised to that, which understates the entropy of what is loosely bound.", "°C": [200, 300, 400], "backward": {"rev-vdW-DF2_zero_point_change_to_the_top_eV": -0.05, "rev-vdW-DF2_prefactor_over_the_top_at_300_°C_per_s": "2.0e+11", "log10_rate_constant_per_s": {"rev-vdW-DF2": [-13.0, -8.8, -5.8], "r²SCAN+rVV10": [-14.2, -9.8, -6.6], "optB88-vdW": [-13.1, -8.9, -5.9], "RPBE": [-13.1, -8.8, -5.9], "range": [1.2, 1.0, 0.8], "range_without_RPBE": [1.2, 1.0, 0.8]}}}, "in_rev-vdW-DF2": {"apart": {"SiCH3*": "Si to 4 Mo", "I*": "I to 3 Mo"}, "along_the_path": {"top": {"eV_against_the_top_on_the_structures_mesh": 0.0, "parting_Si5–I6_Å": 2.51, "bonded": "C to 2 Mo; Si to 4 Mo"}, "after": {"eV_against_the_top_on_the_structures_mesh": -2.4, "parting_Si5–I6_Å": 4.13, "bonded": "Si to 4 Mo; I to 3 Mo"}}, "at_the_top": {"bonds_to_the_slab_Å": {"C1–Mo(s)": [2.53, 2.69], "Si5–Mo(s)": [2.42, 2.55, 2.71, 3.05]}, "own_bonds_Å": {"C1–H2": 1.1, "C1–H3": 1.14, "C1–H4": 1.13, "C1–Si5": 1.96, "Si5–I6": 2.51}, "bader_charge_e": -0.5, "bader_charges_e": {"C1": -0.79, "H2": 0.1, "H3": -0.02, "H4": -0.01, "Si5": 0.7, "I6": -0.48}, "work_function_eV": {"clean": 4.84, "with_it": 4.85}, "d_band_centre_of_the_bonded_atoms_when_clean_eV": -0.21, "largest_move_of_a_slab_atom_Å": 0.09, "wavenumbers_cm-1": "11 24 76 124 160 227 235 356 409 513 641 725 1209 1262 1405 2442 2599 2955", "structure_Å": "C1 0.00 0.00 2.26; H2 0.16 0.03 3.35; H3 0.73 0.80 1.90; H4 -1.05 0.41 2.13; Si5 0.34 -1.89 1.87; I6 0.71 -2.88 4.14; Mo(s) -1.55 -0.29 0.09; Mo(s) 1.23 -0.31 0.08; Mo(s) -0.72 -2.93 -0.04; Mo(s) 2.11 -2.87 0.06"}}, "notes": ["SiICH3* has no energy, as it relaxed to SiCH3* + I*."], "run_times": ["a search for a fragment's poses with the learned potential PET-MAD (70 atoms): 314 s on 16 vCPUs (AMD EPYC).", "a search for a step's saddles with the learned potential PET-MAD (70 atoms): 573 s on 16 vCPUs (AMD EPYC).", "rev-vdW-DF2 search for a saddle and its ends in our DFT code, with the learned potential PET-MAD choosing the steps (70 atoms): 3,975 s on 16 vCPUs (Intel Xeon).", "rev-vdW-DF2 relaxation of a slab in our DFT code (64 atoms): 29 s on 16 vCPUs (AMD EPYC).", "rev-vdW-DF2 single point on a slab in our DFT code, with a search for lower electronic states, 3 runs (64 to 70 atoms): 20 to 824 s each on 16 vCPUs (AMD EPYC, Intel Xeon).", "r²SCAN+rVV10 single point on a slab in our DFT code, with a search for lower electronic states, 2 runs (64 to 70 atoms): 166 to 441 s each on 16 vCPUs (AMD EPYC, Intel Xeon).", "optB88-vdW single point on a slab in our DFT code, with a search for lower electronic states, 2 runs (64 to 70 atoms): 41 to 84 s each on 16 vCPUs (AMD EPYC, Intel Xeon).", "RPBE single point on a slab in our DFT code, with a search for lower electronic states, 2 runs (64 to 70 atoms): 45 to 56 s each on 16 vCPUs (AMD EPYC).", "searches for saddles and their ends with a learned potential, and not DFT (70 atoms): 41 s on one shared H100.", "rev-vdW-DF2 relaxation of a held top in our DFT code, with the learned potential PET-MAD choosing the steps (70 atoms): 64 s on 16 vCPUs (AMD EPYC).", "rev-vdW-DF2 force constants of an adsorbate by finite differences in our DFT code (70 atoms): 812 s on 16 vCPUs (Intel Xeon)."]}